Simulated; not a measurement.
{"formula": "Tb5S7", "space_group": "C2/m", "property": "surface energy and work function", "of": {"face": "(0 1 0)", "termination": "Tb5S7, with Tb5S7 at 1.91 Å beneath it as cut"}, "method": {"name": "r²SCAN on a slab", "program": "our DFT code", "known_error": "In our r²SCAN tests, work functions were 0.2 eV too low on average and up to 0.7 (37 faces of 16 crystals), and five elements' mean surface energies within 21% of measurement; compounds' are untested."}, "notes": ["The surface stress is rough: in our test on one face of a metal, it went from 0.8 to 1.9 N/m with the mesh and the thickness.", "The cut breaks 16.5 Tb–S (2.69 to 2.94 Å) bonds per nm², for the two new faces together.", "The slab is bare and stoichiometric. A learned potential (PET-OMat) chose its cut and starting positions, from which r²SCAN relaxed it. A reconstruction may have been missed, and no other thickness was tried.", "The remaining notes are on the crystal's structure and ground state.", "Tb is calculated as trivalent, with its 4f electrons held in the core, so their moment and levels are left out. Its PAW file is pslibrary's, regenerated with an added f projector that was set by agreement with VASP."], "values": {"surface_energy_J_per_m2": 1.17, "work_function_eV": 3.46, "tensile_surface_stress_averaged_over_directions_N_per_m": 0.7, "outer_atoms_move_out_from_slab_middle_A": {"Tb": {"least": -0.47, "greatest": -0.3}, "S": {"least": 0.0, "greatest": 0.39}}}, "structure": {"cell": {"a": 12.893, "b": 3.821, "c": 11.633, "beta": 104.68}, "sites": [["Tb", "2a", 0, 0, 0], ["Tb", "4i", 0.1118, 0, 0.4213], ["Tb", "4i", 0.3003, 0, 0.1882], ["S", "2d", 0, 0.5, 0.5], ["S", "4i", 0.0417, 0, 0.785], ["S", "4i", 0.2592, 0, 0.6475], ["S", "4i", 0.3409, 0, 0.9488]], "relaxed_in": "r²SCAN", "starting_structure": "a calculated one from the Materials Project", "slab": {"atoms": 72, "thickness_A": 11.5, "surface_cell": {"a": 11.63, "b": 12.89, "gamma": 75.3}}}, "ground_state": {"method": "r²SCAN", "program": "our DFT code", "energy_above_hull_meV_per_atom": 0, "magnetic_order_without_4f_moments": "none"}, "run_times": {"this_property": ["The learned potential PET-OMat, first guess at the structure, which DFT may not use (12 atoms): 12 s on 4 vCPUs (AMD EPYC).", "The learned potential PET-OMat, screening and relaxations of candidate slabs, 3 runs (at most 112 atoms): from 64 s (1 face) to 9.3 min (15 faces) on 16 vCPUs (AMD EPYC), summing to 12 min.", "Our DFT code, r²SCAN relaxation in a fixed cell, 3 runs (cell with vacuum): from 22 s (12 atoms, 60 k-points, 4 steps) to 1.9 min (72 atoms, 12 k-points, 6 steps) on 16 vCPUs (AMD EPYC), summing to 2.9 min.", "Our DFT code, r²SCAN single point, 6 runs: from 19 s (12 atoms, 135 k-points, cell with vacuum) to 94 s (72 atoms, 25 k-points, cell with vacuum) on 16 vCPUs (AMD EPYC), summing to 4.5 min.", "Together these used 5.2 vCPU-hours.", "These runs were for 3 cuts of its faces together."]}}